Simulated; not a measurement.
{"formula": "Cr2TiTe4", "space_group": "C2/m", "property": "magnetic ground state among collinear orders", "method": {"name": "r²SCAN+rVV10", "program": "dft", "known_error": "On metals of V to Ni other than oxides and halides in our tests, it told rightly whether a magnet has a net moment or is an antiferromagnet in 82 of 96, made strong magnets' net moments 14% too large on average, and gave moments to 13 of 22 that have no magnetic order."}, "notes": ["The moments are spins alone, and a site's is that within a sphere whose radius is about 0.4 of its atom's shortest bond.", "A label such as Te1 counts that element's sites, in the structure's order.", "The values with spin–orbit coupling rest on a further run, with no atom moved and the spins started along c. All the others leave it out.", "The polarisation is averaged over about 0.1 eV.", "r²SCAN+rVV10 can give a metal moments that are too large, or that the real one lacks, and can choose the wrong order."], "caution": "Some of these results are doubtful; see the notes after them.", "structure": {"cell": {"a": 14.369, "b": 3.937, "c": 7.021, "beta": 118.48}, "sites": [["Cr", "4i", 0.2595, 0, 0.2762], ["Ti", "2a", 0, 0, 0], ["Te", "4i", 0.1235, 0, 0.4499], ["Te", "4i", 0.3666, 0, 0.0312]], "relaxed_in": "r²SCAN+rVV10", "starting_structure": "a calculated one from the Materials Project"}, "values": {"magnetic_order": "ferromagnetic", "kind_of_order_is_decided_in_this_method": true, "net_moment_μB_per_formula_unit": 8.0, "magnetisation_T": 0.53, "site_moments_μB": {"Cr": 3.38, "Ti": 1.17, "Te1": -0.18, "Te2": -0.13}, "spin_polarisation_at_fermi_level_percent": 100, "whole_band_gap_of_the_insulating_spin_eV": 0.34, "with_spin_orbit": {"sizes_of_spin_moments_μB": {"Cr": 3.39, "Ti": 1.17, "Te": 0.15}, "net_spin_moment_μB_per_formula_unit": 8.04}, "without_it_on_the_same_k_points": {"sizes_of_spin_moments_μB": {"Cr": 3.38, "Ti": 1.17, "Te": 0.15}, "net_spin_moment_μB_per_formula_unit": 8.0}, "list_of_orders": [{"order": "parallel spins", "energy_meV_per_magnetic_atom": 0}, {"order": "spins opposed in none of the Cr–Ti pairs at 3.28 Å, none of the Cr–Cr pairs at 3.83 Å, all at 4.24 Å and none of the Cr–Ti pairs at 4.99 Å", "energy_meV_per_magnetic_atom": 33}, {"order": "spins opposed in none of the Cr–Ti pairs at 3.28 Å, 1/4 of the Cr–Cr pairs at 3.83 Å, 1/4 at 4.24 Å and 1/4 of the Cr–Ti pairs at 4.99 Å", "energy_meV_per_magnetic_atom": 46}, {"order": "spins opposed in all of the Cr–Ti pairs at 3.28 Å, all of the Cr–Cr pairs at 3.83 Å, none at 4.24 Å and none of the Cr–Ti pairs at 4.99 Å (0.5 μB on Ti)", "energy_meV_per_magnetic_atom": 123}]}, "ground_state": {"method": "r²SCAN+rVV10", "program": "dft", "energy_above_hull_meV_per_atom": 0}, "notes_on_the_results": {"notes": ["By their coarse meshes of k-points, the list's energies can be several meV off.", "An estimate puts this formula's other structure higher. It rests on a stored DFT result in the DFT code's r²SCAN, shifted by a fit to the scale of the DFT code's r²SCAN+rVV10. Only the shift depends on a structure that a learned potential relaxed.", "This is the lowest state found from 20 collinear starts. The list's distances and energies, per Cr or Ti atom, are from rougher runs with fewer k-points, on the structure relaxed from parallel spins. With the two compared states relaxed and with the full k-points, the best other state lies 31 meV per Cr or Ti atom higher. The list leaves out further states, from +64 up.", "It is a half-metal, with its gap in the minority spin."]}}